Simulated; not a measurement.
{"formula": "SrCrF4", "space_group": "I4/mcm", "property": "orbital make-up of the electronic states", "method": {"name": "r²SCAN+U (U = 1 eV on Cr), with Löwdin's projections of the states", "program": "our DFT code", "known_error": "In our tests on eleven compounds of Cr to Ni, VASP's U, which acts on other orbitals than our DFT code's, gave the d states 1 to 9 points more of the valence edge, in one made the lowest empty state another band's, and moved the d states' centre up by up to 0.4 eV and the anion's p down by up to 0.6 in the five where those were compared, while another choice of orbitals often changes a share by 10 to 60% of itself."}, "notes": ["Our DFT code projects the states on free atoms' orbitals, made orthogonal by Löwdin's method, and our own script averages over energy, so counts and shares are approximate.", "A shell's centre is the mean energy of the middle 80% of its filled states, over all its element's atoms, and its marks are the means around their 10% and 90% points. Its count includes its share of the bonds, so a formally empty shell has one too.", "What a shell has below the lowest energy that is counted, as in the 2s bands of N, O and F, is left out, so its count can be short.", "Energies are from the valence-band top, and states are counted down to −12 eV. A shell may have gaps between its marks, so its centre is a mean and needn't be a level. Weight in a distant band can pull a mark far out, and the centre too.", "The U lowers the filled states of the shell that it acts on and raises the empty ones, so these figures depend on its size.", "The shares of the highest filled and the lowest empty state are means over any states that are degenerate with them. Those within 0.3 eV can differ, since a flatter band nearby can outweigh that state.", "The rest of the states lies in shells that aren't named, such as most elements' outer s, or in no orbital, as between the atoms. At the lowest empty state it is so large that the named shells are a poor description. Most metals' empty p shells aren't projected on, so their neighbours' counts and shares take in part of that weight.", "The empty d shell of Sr is projected on for the shares, and not for the counts.", "The d shell of Sr is wide enough to take in part of the neighbours' states, so its weight in the filled states can be too high.", "The remaining notes are on the crystal's structure and ground state.", "In our tests on five chlorides and bromides, the gap in r²SCAN with a U was up to 1.5 eV too narrow. We have tested no fluoride, whose gap may be several eV too narrow.", "r²SCAN+U can choose the wrong magnetic order, or give one to a crystal that really has none.", "With a U, an order of the d orbitals can distort a crystal far more than it really does."], "caution": "The crystal's structure or ground state is in some doubt; see the notes after the results.", "values": {"filled_shells": {"Cr 3d": {"electrons_per_atom": 4.3, "centre_eV": -1.08, "lower_mark_eV": -5.6, "upper_mark_eV": -0.1}, "F 2p": {"electrons_per_atom": 5.7, "centre_eV": -5.07, "lower_mark_eV": -6.1, "upper_mark_eV": -4.2}}, "shares_within_0.3_eV_of_the_valence_band_top_percent": {"Cr 3d": 82, "F 2p": 10, "Sr 4d": 1, "the rest": 8}, "shares_within_0.3_eV_of_the_conduction_band_bottom_percent": {"Cr 3d": 77, "F 2p": 13, "Sr 4d": 2, "the rest": 8}, "shares_of_the_highest_filled_state_percent": {"Cr 3d": 81, "F 2p": 12, "the rest": 7}, "shares_of_the_lowest_empty_state_percent": {"Cr 3d": 17, "Sr 4d": 6, "F 2p": 2, "the rest": 75}, "other_spins_edge_below_the_valence_band_top_eV": 3.94, "other_spins_edge_above_the_conduction_band_bottom_eV": 0.05, "top_and_bottom_have_opposite_spins": true}, "structure": {"cell": {"a": 5.688, "c": 10.878}, "sites": [["Sr", "4a", 0, 0, 0.25], ["Cr", "4d", 0, 0.5, 0.5], ["F", "16l", 0.176, 0.676, 0.126]], "relaxed_in": "r²SCAN+U (U = 1 eV on Cr)", "starting_structure": "a calculated one from the Materials Project"}, "ground_state": {"method": "r²SCAN+U", "program": "our DFT code", "energy_above_hull_meV_per_atom": 0, "magnetic_order": "ferromagnetic", "kind_of_order_is_decided_in_this_method": false}, "notes_on_the_results": {"notes": ["The remaining notes are on the crystal's structure and ground state.", "The crystal's relaxation moved far from the starting structure.", "Learned potentials relaxed some other structures of this formula and put them higher, and DFT didn't calculate them, so one may still be lower.", "The lowest calculated mixture of competing phases rests on the fitted energy of Cr, with which that metal's compounds are usually off by 0.1 eV for each of its atoms, and seldom by over 0.3. Alloys and other metal-rich compounds of Cr are left out in r²SCAN+U, and one of them might lower the mixture.", "The magnetic order is undecided, since the lowest states are too close to rank with confidence.", "The gap depends on the order: in r²SCAN+U and on the same k-points, another state, with opposed spins and no net moment, has a gap that is 0.18 eV wider.", "The electrons with a U may settle in several states, and this is the lowest that a search found in this cell."]}, "run_times": {"this_property": ["Our DFT code, r²SCAN+U single point with density of states, 2 runs (12 atoms, 5×5×5 k-mesh, 11×11×11 k-mesh for the density of states, spin-polarised): 21 to 22 s each on 16 vCPUs (AMD EPYC).", "Of these, the runs added for the analysis of the shells (methods run: r²SCAN+U) used 5.9 vCPU-minutes.", "Of these, the runs added for the analysis of the band edges (methods run: r²SCAN+U) used 5.6 vCPU-minutes.", "A calculation may also rest on runs that weren't added for it."]}}